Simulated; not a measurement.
{"formula": "Si", "space_group": "Fd-3m", "property": "point defect", "of": {"defect": "Ni on Si's site"}, "method": {"name": "r²SCAN supercell at one k-point, searched from several starting structures in PBEsol, corrected for its size, and set against HSE06's band edges, with the energies of the states that are stable or nearly so from a larger supercell of 128 atoms", "program": "VASP 6.6.1, with our DFT code for the band edges and the permittivity, and pydefect 0.10.1 for the correction", "known_error": "Twenty-nine levels of Ti to Cu, nearly all in tetrahedral semiconductors, were 0.2 eV from measured ones on average, but both in gaps of over 3.5 eV were 0.8 too high; formation energies were 0.5 eV off for Schottky and Frenkel pairs, nearly all in halides, and a like calculation of neutral oxygen vacancies was 0.8 eV off; those tests had no larger supercell. This method failed a later check on 3d metals on a host atom's site, though it would have passed without the cases in Ge. It missed 8 of 35 measured levels, and we allowed at most a fifth. With each missed one put at a band edge, it was off by 19% of the gap on average, and a guess of mid-gap by 23%. That leaves out 10 more, which it hadn't been run for. Of the 19 in hosts other than Ge it missed 1, and was off by 10%, against that guess's 24%."}, "caution": "Some of these results are doubtful; see the notes after them.", "values": {"host_band_gap_eV": 1.15, "stable_charges": [0, -1], "further_charges_may_be_stable": true, "transition_levels": [{"charges": "0/-1", "above_valence_band_eV": 0.82, "below_conduction_band_eV": 0.33}], "formation_energy_with_fermi_level_at_valence_band_top_eV": {"0": 2.65, "-1": 3.46, "-2": 4.74, "-3": 6.47}, "formation_energy_with_fermi_level_in_mid_gap_eV": 2.65, "growth_for_these_energies": {"favours_the_defect": "most", "chemical_potentials_from_elements_at_0_K_eV": {"Ni": -1.05, "Si": 0.0}, "in_equilibrium_with": ["solid NiSi₂ from the Materials Project"]}, "unpaired_electrons": {"0": 0, "-1": 1}, "capture_of_a_carrier": {"charge_before": -1, "captures": "hole", "zero_phonon_line_eV": 0.82, "relaxation_energy_eV": 0.14, "mean_phonon_energy_meV": 36, "huang_rhys_factor": 3.9, "classical_barrier_to_nonradiative_capture_eV": 0.81, "emission_peak_if_radiative_eV": 0.68, "emission_width_at_300_K_eV": 0.22}}, "measured": ["Measured on Si (Fd-3m): defect level above the valence band 0.21 eV (for Ni, acceptor, defect configuration uncertain, Hall effect or DLTS).", "Measured on Si (Fd-3m): defect level above the valence band 0.77 eV (for Ni, 300 K, acceptor).", "Measured on Si (Fd-3m): defect level below the conduction band 0.43 eV (for Ni, acceptor).", "Measured on Si (Fd-3m): defect level below the conduction band 0.45 eV (for Ni, single acceptor, substitutional, DLTS)."], "structure": {"origin_choice": 2, "cell": {"a": 5.444}, "sites": [["Si", "8a", 0.125, 0.125, 0.125]], "relaxed_in": "r²SCAN", "starting_structure": "a measured one from the Crystallography Open Database"}, "ground_state": {"method": "r²SCAN", "program": "our DFT code", "energy_above_hull_meV_per_atom": 0, "magnetic_order": "none"}, "notes_on_the_results": {"notes": ["Charges from 0 to −4 were calculated, in a supercell of 54 atoms whose images lie 11.5 Å apart. There, at one mean-value k-point, away from Γ, VASP relaxed 25 defect structures with PBEsol, and then, with r²SCAN, the best at each charge that the defect held. A relaxation stops, often at its first step in the second functional, once it is predicted to gain under 4 meV more in the first or 8 meV in the second, and that gain is counted. One that runs out of steps may have up to 50 meV left. The size correction (after Kumagai and Oba) uses a static permittivity of 11.7.", "Aligned by the mean electrostatic potential, HSE06's valence-band top lies 0.27 eV below r²SCAN's, and its conduction-band bottom 0.09 eV above r²SCAN's, whose gap is 0.79 eV with the supercell's settings. Unless it is said below, a deep level stays put while those edges move, so its depth changes by that edge's shift.", "With r²SCAN, VASP also relaxed the states that are stable or nearly so in a larger supercell, of 128 atoms whose images lie 15.4 Å apart, and corrected them likewise. That changed their energies by +0.16 eV at 0, +0.18 eV at −1 and +0.20 eV at −2. The results include those changes, while the structures, the relaxation that follows a capture and any other state's energy are the first cell's. Counting from the valence-band top, the first cell alone gave (0/−1) at 0.80 eV. A still larger cell might move the formation energy by up to as much again, either way.", "At a charge of −1, with one unpaired electron and 59% of the atoms' spin on one Ni, it has 4 Si at 2.21 to 2.24 Å, where Si had 4 Si at 2.36 Å. At a charge of 0, it has 4 Si at 2.21 to 2.28 Å, where Si had 4 Si at 2.36 Å.", "At a charge of −1 the defect can capture a hole from the valence-band top, which frees 0.82 eV. The atoms then move, by 1.6 amu^½ Å in mass-weighted distance, and give 0.14 eV to phonons, so the emission peaks at 0.68 eV. By the forces that set off that motion, the phonons' mean energy is 36 meV, and so the Huang–Rhys factor is 3.9. That makes the band 0.17 eV wide at half its height in the cold, and 0.22 eV at 300 K. The two states' parabolas cross 0.81 eV up, which is the classical barrier to capture without light. Any error in HSE06's gap passes into these energies. Stiff modes rule the phonons' mean energy, so the Huang–Rhys factor is a lower bound. This isn't the light of a transition within Ni's own d or f shells, which wasn't calculated. In our tests in GaN, this method's emission peaks were 0.15 to 0.9 eV too low.", "Where Ni has a partly filled d or f shell, its levels are less sure, since r²SCAN misplaces such a shell. No run was made at a positive charge, since the search stops where PBEsol shows no level of the defect's own for more holes, so such a state isn't ruled out.", "With the Fermi level at the valence-band top, the formation energy is 8.90 eV at a charge of −4. By these runs that charge is never stable, and in a larger cell the defect may not keep it.", "The size correction reaches 1.6 eV in the first supercell, so the energy at a charge of −3 is less sure. Only the nearest neighbours are listed, so longer bonds may be left out.", "The functionals r²SCAN, HSE06 and DD-RSH-CAM agree that this defect can turn negative (an acceptor level), and that it is stable at a charge of 0 and −1. A level counts here however deep it is, and needn't dope the crystal. Further charges may be stable in each. The one level that can be compared is (0/−1): r²SCAN and HSE06 put it 71% and 67% of the way up their gaps, and differ by 4% of the gap. Levels that aren't settled in DD-RSH-CAM are left out of this comparison, and the functionals may differ more on those. These results aren't independent: each hybrid starts from r²SCAN's structures and spins and tries no other charge, and r²SCAN takes HSE06's band edges.", "Across a series of dopants on Si's site in this crystal, r²SCAN, HSE06 and DD-RSH-CAM agree on the trend of the levels that all three give as values. Among 11 dopants, 61 pairs of those levels have the same charges and lie at least 5% of the gap apart in some functional, and all three put 61 of these pairs in the same order. That leaves out any level that one of them doesn't settle, on which they may agree less. On whether a dopant can turn positive, negative, both or neither anywhere in the gap, they agree for 14 of the 19 whose stable charges all three give.", "The remaining notes are on the crystal's structure and ground state.", "At its size, the gap in r²SCAN is typically 20 to 40% too narrow, by our tests, and can be under half the real one."]}, "run_times": {"this_property": ["Our DFT code, r²SCAN single point (2 atoms, 6×6×6 k-mesh): 5 s on 4 vCPUs (Intel Xeon).", "Our DFT code, HSE06 single point with band energies (2 atoms, 7×7×7 k-mesh, bands at 3 k-points): 4 s on 16 vCPUs (Intel Xeon).", "Our DFT code, r²SCAN single point with band energies (2 atoms, 432 k-points, bands at 4 k-points): 5 s on 4 vCPUs (Intel Xeon).", "Our DFT code, r²SCAN DFPT Γ-point phonons, permittivity and Born charges with their ground state (2 atoms, 7×7×7 k-mesh, 12×12×12 k-mesh for the density and further k-points of its own for the field's response): 14 s on 4 vCPUs (Intel Xeon).", "pydefect, finite-size charge corrections, 29 runs: 1 to 3 s each on 4 vCPUs, summing to 59 s.", "Its runs, timed or not, include those on the perfect crystal, and any on an element, but not those behind its hull of competing phases."]}}